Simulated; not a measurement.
{"formula": "C4H14O6P2Sn", "space_group": "P2_1/c", "property": "Seebeck coefficient against doping and temperature", "of": {"carriers": "holes"}, "method": {"name": "Boltzmann equation at a constant relaxation time, on r²SCAN's bands with spin–orbit coupling and without rVV10", "program": "The DFT code and BoltzTraP2 26.3.1", "known_error": "In our only tests with gaps over 1 eV in r²SCAN, on three oxides and TiCoSb, whose gaps reach 2.2 eV, it fell short of all 14 measured coefficients, typically by a third. Our checks add no k-points between the lines that a note describes, so a value can occasionally be off by several times what they show, above all where many bands cross near an edge, as in a supercell."}, "notes": ["Each mass is that of one parabolic band with as many holes and the same conductivity or Seebeck coefficient.", "While one sign of carrier conducts, the coefficient depends on how the relaxation time changes with energy, and not on its length. The second set of values has scattering in proportion to the density of states, which in doped crystals missed measurements by more, nearly always falling short, and sometimes had the wrong sign.", "The highest power factor is sought among the dopings of 10¹⁷ to 10²¹ per cm³ that give the coefficient the carriers' own sign, and leave the Fermi level within 0.5 eV of the gap.", "Doping only moves the Fermi level in the static crystal's bands, which is crude at 10²¹ per cm³. Phonon drag and polarons are left out, and whether the crystal can be so doped or so heated isn't calculated.", "The remaining notes are on the crystal's structure and ground state.", "The gap in r²SCAN+rVV10 is typically 20 to 30% too narrow, by our tests."], "caution": "Some of these results are doubtful; see the notes after them.", "values": {"net_doping_per_cm3": [1e+18, 1e+19, 1e+20, 1e+21], "seebeck_coefficient_microvolt_per_K": {"300 K": [718, 519, 321, 122], "600 K": [758, 560, 361, 158], "900 K": [779, 580, 381, 179]}, "seebeck_coefficient_with_scattering_by_density_of_states_microvolt_per_K": {"300 K": [712, 514, 316, 123], "600 K": [761, 562, 364, 163], "900 K": [781, 583, 384, 181]}, "seebeck_coefficient_by_axis_microvolt_per_K": {"best conducting": {"300 K": [722, 524, 325, 128], "600 K": [761, 563, 364, 160], "900 K": [779, 580, 381, 178]}, "second": {"300 K": [686, 488, 288, 74], "600 K": [733, 534, 335, 137], "900 K": [773, 574, 376, 181]}, "third": {"300 K": [null, null, null, null], "600 K": [null, null, null, null], "900 K": [null, null, null, null]}}, "conductivity_over_relaxation_time_1e18_per_ohm_m_s": {"300 K": [0.0041, 0.041, 0.41, 3.6], "600 K": [0.0031, 0.031, 0.3, 2.7], "900 K": [0.0023, 0.023, 0.23, 2.1]}, "conductivity_over_relaxation_time_by_axis_1e18_per_ohm_m_s": {"best conducting": {"300 K": [0.01, 0.1, 1.0, 9.3], "600 K": [0.008, 0.08, 0.79, 7.2], "900 K": [0.0061, 0.061, 0.61, 5.5]}, "second": {"300 K": [0.0017, 0.017, 0.16, 1.2], "600 K": [0.00094, 0.0094, 0.092, 0.73], "900 K": [0.00066, 0.0066, 0.065, 0.56]}, "third": {"300 K": [null, null, null, null], "600 K": [null, null, null, null], "900 K": [null, null, null, null]}}, "fermi_level_below_the_valence_band_top_eV": {"300 K": [-0.17, -0.11, -0.05, 0.03], "600 K": [-0.38, -0.26, -0.14, 0.0], "900 K": [-0.6, -0.42, -0.24, -0.05]}, "conductivity_mass_in_electron_masses": {"300 K": [6.8, 6.8, 6.9, 7.8], "600 K": [9.2, 9.2, 9.3, 10], "900 K": [12, 12, 12, 14]}, "seebeck_mass_in_electron_masses": {"300 K": [5.7, 5.7, 5.6, 4.6], "600 K": [3.9, 3.9, 3.8, 3.3], "900 K": [3.0, 3.0, 3.0, 2.7]}, "highest_power_factor_over_relaxation_time_1e10_W_per_m_K2_s": {"300 K": 6.4, "600 K": 7.2, "900 K": 6.7}, "doping_at_that_power_factor_per_cm3": {"300 K": 5e+20, "600 K": 7e+20, "900 K": 8e+20}, "seebeck_coefficient_at_that_power_factor_microvolt_per_K": {"300 K": 184, "600 K": 193, "900 K": 199}, "gap_of_these_bands_eV": 6.16}, "structure": {"cell": {"a": 5.157, "b": 16.126, "c": 7.79, "beta": 127.22}, "sites": [["Sn", "2a", 0, 0, 0], ["H", "4e", 0.1258, 0.209, 0.7978], ["H", "4e", 0.1425, 0.6065, 0.0237], ["H", "4e", 0.2829, 0.1904, 0.3112], ["H", "4e", 0.2486, 0.2243, 0.5151], ["H", "4e", 0.255, 0.6489, 0.6775], ["H", "4e", 0.4393, 0.5708, 0.883], ["H", "4e", 0.4399, 0.0823, 0.7866], ["C", "4e", 0.1389, 0.2266, 0.3439], ["C", "4e", 0.3565, 0.5866, 0.7211], ["P", "4e", 0.2527, 0.6046, 0.2384], ["O", "4e", 0.0454, 0.5416, 0.2479], ["O", "4e", 0.1914, 0.6959, 0.2835], ["O", "4e", 0.3831, 0.0942, 0.1109]], "relaxed_in": "r²SCAN+rVV10", "starting_structure": "a measured one from the Crystallography Open Database"}, "ground_state": {"method": "r²SCAN+rVV10", "program": "dft", "energy_above_hull_meV_per_atom": 133, "magnetic_order": "none"}, "notes_on_the_results": {"notes": ["The holes are so heavy that they may hop rather than move in bands, which the calculation assumes.", "The bands have a gap of 6.16 eV, against a gap of 6.16 eV without spin–orbit coupling.", "The sums count the calculated bands' states within 1.2 eV of the band edges, with BoltzTraP2's limit on the Fermi function's argument (fd._FD_XMAX) set to 60. For the second set, our script finds the mean squared velocity at each energy in bins of 0.005 meV, on up to eight randomly shifted k-meshes.", "BoltzTraP2 interpolated the bands from 603 k-points that symmetry leaves distinct, and misses further points near the edges by about 1 meV. The crystal's lattice planes lie up to 16.1 Å apart, so each k-point near a band edge was put on a line of 16 across the zone, at right angles to those planes. As a check, the sums were repeated with lines of half as many, and with a Fourier series that is smoother from one line to the next, each time with other random shifts. That changes the given tables of Seebeck coefficients and conductivities by 3% or less, with a coefficient's size taken as at least 86 μV/K and at most 500. Any that it changes by over 5%, or doesn't give, is null, as is an axis's coefficient wherever its conductivity is. So is any mass or power factor that rests on one, or itself changes by over 10%, or whose best doping isn't settled.", "The values without an axis are for grains of all orientations side by side. In so low a symmetry the axes are the conductivity's principal ones, which are found anew at each doping and temperature. It can conduct under 5% as well along the third as it does at best, so the coefficient there is of little use.", "The remaining notes are on the crystal's structure and ground state.", "Its volume ends 7% smaller than in the measured structure from which it began. The calculation leaves out thermal and zero-point expansion."]}, "run_times": {"this_property": ["r²SCAN single point, 2 runs (54 atoms): 8 s (18 k-points) and 16 s (80 k-points) on 16 vCPUs (AMD EPYC).", "r²SCAN single point with band energies, 3 runs (54 atoms, 18 k-points): from 12 s (bands at 25 k-points) to 18 s (bands at 47 k-points) on 16 vCPUs (AMD EPYC), summing to 48 s.", "r²SCAN+SOC single point with band energies, 3 runs (54 atoms, 18 k-points): from 24 s (bands at 12 k-points) to 2.3 min (bands at 154 k-points) on 16 vCPUs (Intel Xeon), summing to 3.4 min.", "r²SCAN+SOC single point with band energies, 3 runs (54 atoms, 18 k-points): from 2.1 min to 4.7 min (both of those: bands at 150 k-points) on 16 vCPUs (Intel Xeon), summing to 11 min.", "BoltzTraP2, band interpolation and Boltzmann transport, 3 runs (54 atoms, 22 bands): from 35 s (333 irreducible k-points) to 66 s (603 irreducible k-points) on 4 vCPUs (Intel Xeon), summing to 2.7 min.", "Together these used 4.2 vCPU-hours."]}}